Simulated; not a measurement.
{"material": "amorphous SiO₂/largely crystalline HfO₂ with an oxide layer of 75% Li and 25% V", "family": "dipole layers between amorphous silica and largely crystalline hafnia", "design": {"dopant": "V", "codopant": "Li", "share": 75}, "added_cations_1e14_per_cm2": {"Li": 5.44, "V": 1.81}, "method": "Learned potentials made this structure. NEP89 quenched the two films, and PET-MAD relaxed them, and then, with every mass set to 25 u, melted the middle of the stack at 5000 K, held it at 3200 K for 4.5 ps, cooled it to 1400 K in 9 ps and then to 100 K, and relaxed it. r²SCAN at 500 eV (PAW, Γ point, dipole correction) then relaxed it for up to 12 steps, towards 0.12 eV/Å. Atoms tagged 0 stayed where the potentials put them, and those tagged 2 moved as one body. The undoped stacks' and crystalline oxides' values were calculated beforehand in the DFT code, with the same PAW files. A threshold shift is the vacuum step of a blank, which is the same stack with a layer of HfO₂, less this stack's.", "check_against_measurements": "This method missed its check: for six elements, differences between mean shifts were 0.32 V off, where 0.25 was allowed and predicting no change gives 0.44. That supports a large change's direction, and not its size. The other quantities are unchecked. No measured shift was compared for Li. No measured shift was compared for V.", "limits": "There is no silicon channel, gate metal or fixed charge, and the layer was put at the interface by hand. The potentials have no explicit long-range electrostatics. PET-MAD's energies favour large dipoles more than r²SCAN's do, so it probably exaggerates differences between layers. The slab's free faces can set its gap. The melt's height is fixed by an assumed volume for each oxide, which the added thickness mostly repeats.", "note": "This is one small glass. Its step scatters from glass to glass by 0.6 to 1.2 V, depending on the layer, so only the mean of many is a prediction. A state's shares are as the DFT code divides it among the atoms, and another division would give other shares.", "zero_of_the_shifts": "The blank only adds HfO₂ to HfO₂, which should shift nothing, yet its vacuum step lies 0.26 ± 0.05 V from that of the stack with no layer, for an unknown cause. So the zero of these shifts is unsure by about that much, and those from the blank were mostly more negative than the measured ones.", "threshold_shift_of_all_cells_V": {"mean": -0.813, "standard_error": 0.087, "cells": 126, "mean_from_the_stack_with_no_layer": -0.547}, "r2SCAN": {"vacuum_step_hafnia_less_silica_eV": -1.789, "slab_gap_eV": 1.406, "highest_filled_state_shares": {"Si": 0.05, "O": 0.93, "Hf": 0.0, "Li": 0.02, "V": 0.0}, "lowest_empty_state_shares": {"Si": 0.0, "O": 0.21, "Hf": 0.02, "Li": 0.01, "V": 0.75}, "threshold_shift_V": -0.303, "largest_force_left_eV_per_angstrom": 0.088, "dopants": {"Li": {"effective_coordination_number": 3.48, "oxygen_bond_angstrom": 2.008, "share_of_its_oxygens_on_Si": 0.33, "share_of_its_oxygens_on_Hf": 0.81}, "V": {"effective_coordination_number": 3.93, "oxygen_bond_angstrom": 1.723, "share_of_its_oxygens_on_Si": 0.14, "share_of_its_oxygens_on_Hf": 0.71}}, "Si_O_Si_bridges": 44, "oxygens_on_one_Si": 8, "O_O_bonds": 0}, "structure_from_the_learned_potentials": {"cell_angstrom": [10.5, 10.5, 28.0], "elements": "Si O Si Si Si O O O O Si O O Si O O O O O Si O O Si O O Si Si O Si O Si O O O O Si O O Si O Si O O O Si Si O Si Si Si O Si O O O Si O O O O O O O O Si O O O O O Si O O O Hf Hf Hf Hf Hf Hf O Hf O Hf O O O O O Hf Hf O O O O Hf O O O Hf O O O O O Hf O O O O Hf Hf Hf Hf O O O O O O O O Hf O Hf O O O Hf O O O O Hf O O O O Hf O Hf O O Hf O O O Li O Li O O V O Li O Li V O Li Li", "tags": "1111011000111011111000110010011000100100011110010011110001100100001101111212212111112121222112222111121212112122121122111121122111221122222212221111111111111111", "positions_angstrom": [[9.322, 8.841, 11.845], [8.43, 10.221, 11.927], [5.164, 9.929, 13.874], [2.282, 7.231, 9.567], [8.864, 7.868, 6.385], [10.053, 1.958, 11.819], [1.473, 6.046, 10.389], [5.533, 2.681, 6.722], [7.373, 4.471, 6.082], [2.384, 2.802, 8.938], [1.503, 9.014, 14.479], [9.288, 3.962, 10.346], [4.798, 4.801, 11.818], [10.433, 10.126, 8.613], [4.208, 9.877, 10.211], [8.679, 1.231, 9.784], [9.238, 8.156, 10.382], [3.342, 1.797, 9.751], [7.92, 7.578, 9.494], [9.747, 3.645, 5.434], [7.304, 3.575, 8.527], [9.928, 2.061, 5.814], [5.881, 5.728, 12.67], [0.322, 9.42, 12.198], [4.35, 5.27, 8.842], [6.373, 3.944, 7.233], [2.669, 8.091, 10.919], [0.784, 9.171, 7.601], [3.167, 4.187, 8.723], [1.679, 5.616, 11.981], [0.907, 4.137, 12.105], [6.188, 0.344, 5.704], [8.029, 0.079, 7.549], [1.421, 7.861, 8.287], [0.074, 3.269, 10.998], [2.064, 2.247, 7.475], [4.922, 0.519, 8.056], [5.921, 1.913, 12.018], [10.311, 8.581, 6.464], [8.949, 4.845, 6.215], [3.718, 6.763, 8.922], [4.464, 2.204, 16.587], [6.371, 9.394, 14.865], [8.501, 4.575, 9.079], [4.59, 0.789, 9.59], [1.906, 10.106, 6.918], [2.13, 1.106, 6.341], [8.649, 1.227, 11.394], [5.07, 1.144, 6.556], [5.334, 5.141, 7.574], [3.592, 9.257, 11.529], [4.781, 8.857, 12.634], [5.773, 1.386, 10.499], [7.922, 5.945, 9.638], [7.746, 10.481, 5.943], [3.649, 1.097, 5.758], [9.071, 6.394, 5.71], [5.116, 4.998, 10.253], [5.039, 3.25, 12.218], [9.815, 1.931, 7.443], [0.899, 1.515, 5.343], [5.481, 0.838, 13.147], [9.45, 4.824, 7.772], [9.256, 0.728, 8.382], [8.181, 7.773, 7.87], [7.981, 8.925, 5.504], [3.278, 5.255, 12.18], [7.522, 2.153, 12.122], [8.751, 1.072, 5.226], [1.356, 10.113, 13.245], [6.622, 8.147, 10.152], [1.041, 2.903, 9.783], [0.559, 0.802, 16.82], [6.951, 9.129, 22.345], [6.767, 5.72, 17.796], [8.701, 6.545, 21.246], [5.198, 1.294, 21.243], [3.398, 1.748, 18.357], [5.199, 6.543, 21.247], [6.488, 10.366, 17.507], [7.124, 1.833, 18.064], [5.601, 6.594, 19.144], [1.087, 4.474, 16.481], [5.257, 1.686, 19.111], [1.698, 10.424, 22.714], [8.792, 1.444, 19.11], [10.454, 5.137, 20.766], [1.845, 6.734, 19.102], [10.45, 9.132, 22.345], [1.699, 6.544, 21.25], [10.446, 10.386, 20.761], [1.592, 1.252, 19.192], [4.772, 4.956, 17.24], [3.448, 10.381, 20.759], [10.45, 3.88, 22.347], [6.951, 2.406, 20.955], [1.697, 2.73, 22.771], [8.778, 9.363, 18.212], [8.016, 9.446, 16.189], [4.933, 9.026, 18.983], [8.236, 1.197, 16.362], [8.701, 7.981, 22.772], [0.054, 3.292, 15.314], [5.199, 10.422, 22.716], [6.852, 8.613, 19.005], [10.451, 7.662, 20.955], [3.508, 7.864, 17.084], [4.008, 10.021, 15.004], [8.698, 10.423, 22.72], [2.928, 8.494, 18.829], [8.701, 1.294, 21.245], [3.45, 9.13, 22.344], [10.409, 0.13, 18.59], [1.699, 7.984, 22.774], [9.448, 9.88, 14.85], [9.002, 7.808, 13.06], [6.952, 10.38, 20.76], [3.449, 7.656, 20.958], [7.233, 3.786, 17.889], [6.622, 7.927, 17.104], [9.316, 7.717, 16.216], [4.903, 9.272, 16.709], [10.449, 2.414, 20.952], [9.99, 1.33, 15.322], [10.339, 5.06, 17.912], [6.951, 7.656, 20.956], [8.697, 5.172, 22.717], [10.457, 7.718, 14.466], [8.413, 6.774, 18.898], [7.064, 5.827, 15.638], [5.2, 2.73, 22.77], [3.446, 5.129, 20.764], [10.319, 7.091, 17.916], [2.722, 4.195, 15.19], [6.947, 5.13, 20.762], [3.449, 2.407, 20.956], [5.198, 5.171, 22.719], [3.448, 3.878, 22.347], [8.701, 2.731, 22.773], [1.697, 1.296, 21.242], [1.084, 6.516, 13.167], [5.2, 7.981, 22.77], [6.95, 3.878, 22.345], [1.699, 5.173, 22.726], [1.034, 1.037, 13.942], [2.71, 10.312, 12.378], [10.127, 3.922, 19.365], [2.537, 3.579, 17.707], [1.431, 3.027, 13.79], [4.626, 6.705, 14.9], [0.985, 6.485, 16.044], [5.813, 5.672, 14.508], [3.315, 10.409, 17.578], [2.804, 7.118, 15.482], [0.935, 8.916, 18.315], [6.122, 7.576, 11.75], [4.138, 3.815, 16.14], [5.314, 4.024, 14.815], [3.342, 5.242, 18.809], [2.216, 10.302, 15.9]]}, "structure_after_r2SCAN": {"cell_angstrom": [10.5, 10.5, 28.0], "elements": "Si O Si Si Si O O O O Si O O Si O O O O O Si O O Si O O Si Si O Si O Si O O O O Si O O Si O Si O O O Si Si O Si Si Si O Si O O O Si O O O O O O O O Si O O O O O Si O O O Hf Hf Hf Hf Hf Hf O Hf O Hf O O O O O Hf Hf O O O O Hf O O O Hf O O O O O Hf O O O O Hf Hf Hf Hf O O O O O O O O Hf O Hf O O O Hf O O O O Hf O O O O Hf O Hf O O Hf O O O Li O Li O O V O Li O Li V O Li Li", "tags": "1111011000111011111000110010011000100100011110010011110001100100001101111212212111112121222112222111121212112122121122111121122111221122222212221111111111111111", "positions_angstrom": [[9.232, 8.762, 11.764], [8.433, 10.192, 11.869], [5.1, 9.868, 13.702], [2.254, 7.177, 9.529], [8.864, 7.868, 6.385], [10.043, 1.931, 11.802], [1.447, 5.973, 10.319], [5.533, 2.681, 6.722], [7.373, 4.471, 6.082], [2.384, 2.802, 8.938], [1.451, 8.872, 14.434], [9.272, 3.963, 10.342], [4.782, 4.789, 11.78], [10.433, 10.126, 8.613], [4.068, 9.851, 10.091], [8.668, 1.257, 9.765], [9.264, 8.132, 10.285], [3.352, 1.822, 9.768], [7.909, 7.569, 9.468], [9.747, 3.645, 5.434], [7.304, 3.575, 8.527], [9.928, 2.061, 5.814], [5.812, 5.752, 12.649], [0.238, 9.218, 12.244], [4.35, 5.27, 8.842], [6.373, 3.944, 7.233], [2.595, 8.018, 10.89], [0.784, 9.171, 7.601], [3.167, 4.187, 8.723], [1.654, 5.572, 11.919], [0.902, 4.091, 12.059], [6.188, 0.344, 5.704], [8.029, 0.079, 7.549], [1.421, 7.861, 8.287], [0.053, 3.242, 10.962], [2.064, 2.247, 7.475], [4.922, 0.519, 8.056], [5.909, 1.884, 11.972], [10.311, 8.581, 6.464], [8.949, 4.845, 6.215], [3.718, 6.763, 8.922], [4.101, 2.095, 16.265], [6.303, 9.209, 14.576], [8.492, 4.58, 9.072], [4.555, 0.769, 9.573], [1.906, 10.106, 6.918], [2.13, 1.106, 6.341], [8.637, 1.205, 11.366], [5.07, 1.144, 6.556], [5.334, 5.141, 7.574], [3.516, 9.206, 11.419], [4.74, 8.829, 12.454], [5.77, 1.294, 10.48], [7.887, 5.94, 9.627], [7.746, 10.481, 5.943], [3.649, 1.097, 5.758], [9.071, 6.394, 5.71], [5.136, 5.005, 10.232], [5.055, 3.236, 12.132], [9.815, 1.931, 7.443], [0.899, 1.515, 5.343], [5.423, 0.824, 13.088], [9.45, 4.824, 7.772], [9.256, 0.728, 8.382], [8.181, 7.773, 7.87], [7.981, 8.925, 5.504], [3.257, 5.232, 12.125], [7.51, 2.106, 12.117], [8.751, 1.072, 5.226], [1.314, 9.966, 13.204], [6.656, 8.185, 10.167], [1.017, 2.864, 9.752], [0.286, 0.791, 16.615], [6.622, 8.98, 22.059], [6.517, 5.518, 17.683], [8.372, 6.395, 20.96], [4.869, 1.144, 20.958], [3.095, 1.562, 18.035], [4.869, 6.393, 20.961], [6.17, 10.177, 17.182], [6.809, 1.615, 17.772], [5.255, 6.416, 18.895], [0.763, 4.333, 16.224], [4.933, 1.498, 18.818], [1.368, 10.274, 22.429], [8.471, 1.302, 18.836], [10.124, 4.987, 20.481], [1.493, 6.596, 18.829], [10.121, 8.982, 22.06], [1.369, 6.394, 20.965], [10.117, 10.236, 20.476], [1.298, 1.098, 18.924], [4.46, 4.821, 17.041], [3.118, 10.231, 20.474], [10.121, 3.73, 22.062], [6.621, 2.257, 20.67], [1.368, 2.58, 22.485], [8.46, 9.238, 18.011], [7.801, 9.29, 15.964], [4.639, 8.845, 18.683], [7.99, 1.016, 16.098], [8.372, 7.831, 22.487], [-0.23, 3.166, 15.009], [4.869, 10.272, 22.43], [6.567, 8.496, 18.752], [10.121, 7.512, 20.67], [3.139, 7.65, 16.862], [3.927, 9.928, 14.804], [8.368, 10.273, 22.434], [2.616, 8.391, 18.555], [8.371, 1.144, 20.959], [3.121, 8.98, 22.058], [10.111, 0.007, 18.323], [1.37, 7.834, 22.488], [9.338, 9.714, 14.688], [8.804, 7.692, 12.905], [6.622, 10.23, 20.474], [3.119, 7.506, 20.672], [6.88, 3.566, 17.629], [6.399, 7.737, 16.888], [9.064, 7.587, 16.006], [4.653, 8.894, 16.406], [10.12, 2.264, 20.667], [9.75, 1.21, 15.075], [10.003, 4.882, 17.653], [6.621, 7.507, 20.671], [8.367, 5.022, 22.431], [10.28, 7.683, 14.311], [8.124, 6.6, 18.687], [6.908, 5.622, 15.534], [4.87, 2.58, 22.484], [3.116, 4.979, 20.478], [10.07, 6.913, 17.687], [2.407, 4.165, 14.944], [6.618, 4.981, 20.476], [3.119, 2.257, 20.67], [4.868, 5.021, 22.434], [3.119, 3.728, 22.061], [8.372, 2.581, 22.487], [1.367, 1.146, 20.956], [1.032, 6.484, 13.074], [4.87, 7.831, 22.485], [6.62, 3.728, 22.059], [1.37, 5.023, 22.441], [0.968, 0.88, 13.901], [2.615, 10.228, 12.286], [9.827, 3.725, 19.096], [2.214, 3.436, 17.429], [1.26, 2.899, 13.645], [4.61, 6.952, 14.886], [0.702, 6.356, 15.855], [5.629, 5.707, 14.461], [3.029, 10.216, 17.305], [2.514, 7.001, 15.14], [0.612, 8.793, 18.043], [6.179, 7.568, 11.762], [3.796, 3.737, 15.918], [4.949, 4.112, 14.6], [3.026, 5.121, 18.523], [2.044, 10.302, 15.664]]}, "run_times": ["melt and quench of 2 cells with the learned potential PET-MAD, 64 runs (160 atoms): 2,052 to 5,844 s each on 4 vCPUs (AMD EPYC, Intel Xeon).", "r²SCAN relaxation, 127 runs (160 atoms): 99 to 671 s each on 16 vCPUs (AMD EPYC, Intel Xeon).", "HSE06 single point, 4 runs (160 atoms): 463 to 882 s each on 16 vCPUs (AMD EPYC, Intel Xeon)."]}